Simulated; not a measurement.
{"formula": "AgCd2InS4", "space_group": "I-42m", "property": "point defect", "of": {"defect": "F on S's site"}, "method": {"name": "HSE06 supercell at one k-point, with the atoms held where r²SCAN+rVV10 left them after a search in PBEsol, and corrected for its size", "program": "VASP 6.6.1, with our DFT code for the band gap and the permittivities, and pydefect 0.10.1 for the correction", "known_error": "Twenty donors' levels were 0.13 eV from measured ones on average, but the eight deeper than 0.1 eV were 0.3 off and the worst 1.2."}, "notes": ["Charges from +1 to −1 were calculated, in a supercell of 48 atoms whose images lie 10.9 Å apart. There, at one mean-value k-point, away from Γ, VASP relaxed eight defect structures with PBEsol, and then, with r²SCAN+rVV10, the best at each charge that the defect held. A relaxation stops, often at its first step in the second functional, once it is predicted to gain under 4 meV more in the first or 8 meV in the second, and that gain is counted. One that runs out of steps may have up to 50 meV left. The size correction (after Kumagai and Oba) uses a static permittivity of 9.1 to 9.3 by axis.", "Only the nearest neighbours are listed, so longer bonds may be left out.", "A shallow level's depth isn't the hybrid's own, since the model takes its mass and permittivity from the study in r²SCAN.", "The remaining notes are on the crystal's structure and ground state.", "r²SCAN+rVV10 puts Cu's and Ag's filled d levels too high, so such a compound's gap is typically 0.6 to 1.1 eV too narrow, and can close."], "values": {"host_band_gap_eV": 1.76, "stable_charges": [1, 0], "transition_levels": [{"charges": "+1/0", "above_valence_band_eV": 1.74, "below_conduction_band_eV": 0.03, "kind": "shallow donor"}]}, "structure": {"cell": {"a": 5.864, "c": 11.463}, "sites": [["Ag", "2a", 0, 0, 0], ["Cd", "4d", 0, 0.5, 0.25], ["In", "2b", 0, 0, 0.5], ["S", "8i", 0.2444, 0.2444, 0.377]], "relaxed_in": "r²SCAN+rVV10", "starting_structure": "a calculated one from the Alexandria database"}, "ground_state": {"method": "r²SCAN+rVV10", "program": "our DFT code", "energy_above_hull_meV_per_atom": 5, "magnetic_order": "none"}, "notes_on_the_results": {"notes": ["VASP then ran HSE06 on three of the defect's structures and on the perfect cell, with the atoms held. Those are the states that were stable in r²SCAN or might become so, and the hybrid hasn't tested any other charge. The valence-band top is the perfect cell's highest level, moved by r²SCAN's step from its k-point to the true top, and the gap of 1.8 eV is HSE06's by our DFT code.", "As the Fermi level rises through the gap, the defect's charge goes from +1 to 0. (+1/0) is shallow: no deeper state of its electron was found, and a hydrogen-like model with a calculated band mass of 0.16 free-electron masses binds it by roughly 0.025 eV. No negative state was found to be stable in the gap (though the crossing (+1/−1) lies only 0.01 eV inside the conduction band).", "Counting from the valence-band top, the study from r²SCAN+rVV10's energies, in the same gap, has (+1/−1) at 1.57 eV.", "At a charge of +1, it has 1 In at 2.16 Å and 2 Cd at 2.47 to 2.51 Å, where S had 1 In at 2.47 Å, 2 Cd at 2.53 Å and 1 Ag at 2.55 Å (of which 1 Ag is now 3.58 Å away), and lies 0.5 Å off the site."]}, "run_times": {"this_property": ["Our DFT code, r²SCAN single point, 2 runs (8 atoms): 9 s (75 k-points) and 10 s (200 k-points) on 4 vCPUs (AMD EPYC).", "Our DFT code, r²SCAN single point with band energies, 3 runs (8 atoms): from 7 s (75 k-points, bands at 3 k-points) to 15 s (75 k-points, bands at 49 k-points) on 4 vCPUs (AMD EPYC), summing to 32 s.", "Our DFT code, HSE06 single point (8 atoms, 75 k-points): 25 s on 16 vCPUs (AMD EPYC).", "Our DFT code, r²SCAN DFPT Γ-point phonons, permittivity and Born charges with their ground state (8 atoms, 147 k-points, 8×8×8 k-mesh for the density and further k-points of its own for the field's response): 71 s on 16 vCPUs (AMD EPYC).", "pydefect, finite-size charge corrections, 10 runs: 2 to 3 s each on 4 vCPUs, summing to 28 s.", "Its runs, timed or not, include those on the perfect crystal, and the semilocal search for the defect's structures."]}}